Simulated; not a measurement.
{"formula": "Cs2KMnF6", "space_group": "Fm-3m", "property": "magnetic order and moments", "units": {"net spin moment": "μB per formula unit", "spin moment of Mn": "μB"}, "notes": ["An atom's calculated moment is the spin within a sphere whose radius is about 0.4 of its shortest bond. That isn't what is measured: in an ionic crystal it leaves out part of the ion's spin, a tenth in one test. So no difference from a measured moment is worked out.", "A ground state's magnetic order is among collinear orders.", "A ground state's net spin moment is of the spins alone.", "A ground state's spin moment of Mn is of the spin within an atomic sphere.", "A hybrid's magnetic order is among a few collinear orders from r²SCAN's search.", "The starting structure is a calculated one from the Materials Project, with 10 atoms in the primitive cell.", "The ground states with a U are in r²SCAN+U (U = 1.7 eV on Mn) and PBE+U (U = 3.9 eV on Mn).", "Each ground state has the lowest of a few collinear magnetic orders, which needn't be the real crystal's.", "A method without structure_from relaxed the crystal itself. Its time sums all of its runs on this crystal, with any search of magnetic orders. A method with structure_from starts from that ground state, whose runs its time leaves out, and so does one with relaxed_again_from, which then relaxes the crystal by its own method. Runs on elements and free atoms, which many crystals share, are mostly left out too. Machines differ, so like runs' times can differ severalfold. K-points are counted before symmetry."], "calculated": {"the local density approximation": [{"method": "LDA", "program": "our DFT code", "qualified_as": {"magnetic order": "undecided"}, "values": {"magnetic order": "ferromagnetic", "net spin moment": 4.0, "spin moment of Mn": 3.1}, "vCPU_hours": 0.4, "longest_run": "Our DFT code, LDA single point (40 atoms, 64 k-points, spin-polarised, light settings): 28 s on 16 vCPUs (Intel Xeon)"}], "GGAs": [{"method": "AM05", "program": "VASP 6.6.1", "qualified_as": {"magnetic order": "undecided"}, "values": {"magnetic order": "ferromagnetic", "net spin moment": 4.0, "spin moment of Mn": 3.15}}, {"method": "BLYP", "program": "our DFT code", "qualified_as": {"magnetic order": "undecided"}, "values": {"magnetic order": "ferromagnetic", "net spin moment": 4.0, "spin moment of Mn": 3.18}, "vCPU_hours": 0.3, "longest_run": "Our DFT code, BLYP relaxation (10 atoms, 192 k-points, spin-polarised, 9 steps): 19 s on 16 vCPUs (AMD EPYC)"}, {"method": "PBE", "program": "our DFT code", "qualified_as": {"magnetic order": "undecided"}, "values": {"magnetic order": "ferromagnetic", "net spin moment": 4.0, "spin moment of Mn": 3.17}, "vCPU_hours": 0.22, "longest_run": "Our DFT code, PBE single point with band energies (10 atoms, 192 k-points, bands at 71 k-points, spin-polarised): 12 s on 4 vCPUs (AMD EPYC)"}, {"method": "PBEsol", "program": "our DFT code", "qualified_as": {"magnetic order": "undecided"}, "values": {"magnetic order": "ferromagnetic", "net spin moment": 4.0, "spin moment of Mn": 3.13}, "vCPU_hours": 0.44, "longest_run": "Our DFT code, PBEsol single point (40 atoms, 64 k-points, spin-polarised, light settings): 30 s on 16 vCPUs (Intel Xeon)"}, {"method": "revPBE", "program": "our DFT code", "qualified_as": {"magnetic order": "undecided"}, "values": {"magnetic order": "ferromagnetic", "net spin moment": 4.0, "spin moment of Mn": 3.21}, "vCPU_hours": 0.22, "longest_run": "Our DFT code, revPBE single point with band energies (10 atoms, 192 k-points, bands at 60 k-points, spin-polarised): 11 s on 4 vCPUs (AMD EPYC)"}, {"method": "RPBE", "program": "our DFT code", "qualified_as": {"magnetic order": "undecided"}, "values": {"magnetic order": "ferromagnetic", "net spin moment": 4.0, "spin moment of Mn": 3.22}, "vCPU_hours": 0.23, "longest_run": "Our DFT code, RPBE relaxation (10 atoms, 6×6×6 k-mesh, spin-polarised, 6 steps): 14 s on 4 vCPUs (AMD EPYC)"}], "GGAs with dispersion forces": [{"method": "BEEF-vdW", "program": "VASP 6.6.1", "qualified_as": {"magnetic order": "undecided"}, "values": {"magnetic order": "ferromagnetic", "net spin moment": 4.0, "spin moment of Mn": 3.25}}, {"method": "optB86b-vdW", "program": "VASP 6.6.1", "qualified_as": {"magnetic order": "undecided"}, "values": {"magnetic order": "ferromagnetic", "net spin moment": 4.0, "spin moment of Mn": 3.17}}, {"method": "optB88-vdW", "program": "VASP 6.6.1", "qualified_as": {"magnetic order": "undecided"}, "values": {"magnetic order": "ferromagnetic", "net spin moment": 4.0, "spin moment of Mn": 3.17}}, {"method": "PBE+D3", "program": "our DFT code", "qualified_as": {"magnetic order": "undecided"}, "values": {"magnetic order": "ferromagnetic", "net spin moment": 4.0, "spin moment of Mn": 3.17}, "vCPU_hours": 0.23, "longest_run": "Our DFT code, PBE+D3 single point (20 atoms, 64 k-points, spin-polarised, light settings): 15 s on 4 vCPUs (Intel Xeon)"}, {"method": "rev-vdW-DF2", "program": "VASP 6.6.1", "qualified_as": {"magnetic order": "undecided"}, "values": {"magnetic order": "ferromagnetic", "net spin moment": 4.0, "spin moment of Mn": 3.17}}, {"method": "revPBE+D3", "program": "our DFT code", "qualified_as": {"magnetic order": "undecided"}, "values": {"magnetic order": "ferromagnetic", "net spin moment": 4.0, "spin moment of Mn": 3.19}, "vCPU_hours": 0.21, "longest_run": "Our DFT code, revPBE+D3 single point with band energies (10 atoms, 192 k-points, bands at 21 k-points, spin-polarised): 17 s on 4 vCPUs (Intel Xeon)"}, {"method": "rVV10", "program": "VASP 6.6.1", "qualified_as": {"magnetic order": "undecided"}, "values": {"magnetic order": "ferromagnetic", "net spin moment": 4.0, "spin moment of Mn": 3.15}}, {"method": "vdW-DF-cx", "program": "VASP 6.6.1", "qualified_as": {"magnetic order": "undecided"}, "values": {"magnetic order": "ferromagnetic", "net spin moment": 4.0, "spin moment of Mn": 3.17}}, {"method": "vdW-DF2", "program": "VASP 6.6.1", "qualified_as": {"magnetic order": "undecided"}, "values": {"magnetic order": "ferromagnetic", "net spin moment": 4.0, "spin moment of Mn": 3.19}}, {"method": "vdW-DF3-opt2", "program": "VASP 6.6.1", "qualified_as": {"magnetic order": "undecided"}, "values": {"magnetic order": "ferromagnetic", "net spin moment": 4.0, "spin moment of Mn": 3.16}}], "meta-GGAs": [{"method": "LAK", "program": "VASP 6.6.1", "qualified_as": {"magnetic order": "undecided"}, "values": {"magnetic order": "ferromagnetic", "net spin moment": 4.0, "spin moment of Mn": 3.27}}, {"method": "MS2", "program": "VASP 6.6.1", "qualified_as": {"magnetic order": "undecided"}, "values": {"magnetic order": "ferromagnetic", "net spin moment": 4.0, "spin moment of Mn": 3.22}}, {"method": "revTPSS", "program": "VASP 6.6.1", "qualified_as": {"magnetic order": "undecided"}, "values": {"magnetic order": "ferromagnetic", "net spin moment": 4.0, "spin moment of Mn": 3.21}}, {"method": "r²SCAN", "program": "our DFT code", "qualified_as": {"magnetic order": "undecided"}, "values": {"magnetic order": "ferromagnetic", "net spin moment": 4.0, "spin moment of Mn": 3.26}, "vCPU_hours": 0.54, "longest_run": "Our DFT code, r²SCAN single point (10 atoms, 200 k-points, spin-polarised): 29 s on 4 vCPUs (Intel Xeon)"}, {"method": "r²SCAN", "program": "VASP 6.6.1", "qualified_as": {"magnetic order": "undecided"}, "values": {"magnetic order": "ferromagnetic", "net spin moment": 4.0, "spin moment of Mn": 3.23}}, {"method": "r²SCAN+D3", "program": "our DFT code", "qualified_as": {"magnetic order": "undecided"}, "values": {"magnetic order": "ferromagnetic", "net spin moment": 4.0, "spin moment of Mn": 3.26}, "vCPU_hours": 0.42, "longest_run": "Our DFT code, r²SCAN+D3 relaxation (20 atoms, 64 k-points, spin-polarised, 9 steps): 21 s on 16 vCPUs (Intel Xeon)"}, {"method": "r²SCAN+D4", "program": "our DFT code", "qualified_as": {"magnetic order": "undecided"}, "values": {"magnetic order": "ferromagnetic", "net spin moment": 4.0, "spin moment of Mn": 3.26}, "vCPU_hours": 0.42, "longest_run": "Our DFT code, r²SCAN+D4 single point with band energies (10 atoms, 200 k-points, bands at 36 k-points, spin-polarised): 24 s on 4 vCPUs (Intel Xeon)"}, {"method": "r²SCAN+rVV10", "program": "our DFT code", "qualified_as": {"magnetic order": "undecided"}, "values": {"magnetic order": "ferromagnetic", "net spin moment": 4.0, "spin moment of Mn": 3.25}, "vCPU_hours": 0.56, "longest_run": "Our DFT code, r²SCAN+rVV10 relaxation (20 atoms, 64 k-points, spin-polarised, 9 steps): 24 s on 16 vCPUs (Intel Xeon)"}, {"method": "SCAN", "program": "VASP 6.6.1", "qualified_as": {"magnetic order": "undecided"}, "values": {"magnetic order": "ferromagnetic", "net spin moment": 4.0, "spin moment of Mn": 3.24}}], "functionals with a Hubbard U": [{"method": "PBE+U", "program": "our DFT code", "qualified_as": {"magnetic order": "undecided"}, "values": {"magnetic order": "ferromagnetic", "net spin moment": 4.0, "spin moment of Mn": 3.33}, "vCPU_hours": 0.27, "longest_run": "Our DFT code, PBE+U search for the lowest filling of the orbitals (10 atoms, 16 k-points, spin-polarised, light settings): 29 s on 4 vCPUs (Intel Xeon)"}, {"method": "r²SCAN+U", "program": "our DFT code", "qualified_as": {"magnetic order": "undecided"}, "values": {"magnetic order": "ferromagnetic", "net spin moment": 4.0, "spin moment of Mn": 3.31}, "vCPU_hours": 0.55, "longest_run": "Our DFT code, r²SCAN+U search for the lowest filling of the orbitals (10 atoms, 16 k-points, spin-polarised, light settings): 86 s on 4 vCPUs (Intel Xeon)"}], "hybrid functionals": [{"method": "B3LYP", "program": "our DFT code", "qualified_as": {"magnetic order": "undecided"}, "values": {"magnetic order": "ferromagnetic", "net spin moment": 4.0, "spin moment of Mn": 3.29}, "vCPU_hours": 3.7, "longest_run": "Our DFT code, B3LYP single point (20 atoms, 16 k-points, spin-polarised): 3.2 min on 16 vCPUs (Intel Xeon)"}, {"method": "HSE06", "program": "our DFT code", "qualified_as": {"magnetic order": "undecided"}, "values": {"magnetic order": "ferromagnetic", "net spin moment": 4.0, "spin moment of Mn": 3.3}, "vCPU_hours": 3.9, "longest_run": "Our DFT code, HSE06 relaxation (20 atoms, 16 k-points, spin-polarised, 6 steps): 3.5 min on 16 vCPUs (Intel Xeon)"}, {"method": "HSE06+D3", "program": "our DFT code", "qualified_as": {"magnetic order": "undecided"}, "values": {"magnetic order": "ferromagnetic", "net spin moment": 4.0, "spin moment of Mn": 3.29}, "vCPU_hours": 3.3, "longest_run": "Our DFT code, HSE06+D3 single point (20 atoms, 32 k-points, spin-polarised): 2.1 min on 16 vCPUs (AMD EPYC)"}, {"method": "HSEsol", "program": "our DFT code", "qualified_as": {"magnetic order": "undecided"}, "values": {"magnetic order": "ferromagnetic", "net spin moment": 4.0, "spin moment of Mn": 3.27}, "vCPU_hours": 5.9, "longest_run": "Our DFT code, HSEsol relaxation (20 atoms, 16 k-points, spin-polarised, 5 steps): 4.8 min on 16 vCPUs (AMD EPYC)"}, {"method": "PBE0", "program": "our DFT code", "qualified_as": {"magnetic order": "undecided"}, "values": {"magnetic order": "ferromagnetic", "net spin moment": 4.0, "spin moment of Mn": 3.3}, "vCPU_hours": 3.1, "longest_run": "Our DFT code, PBE0 single point (20 atoms, 16 k-points, spin-polarised): 2.3 min on 16 vCPUs (Intel Xeon)"}, {"method": "r²SCAN0", "program": "our DFT code", "qualified_as": {"magnetic order": "undecided"}, "values": {"magnetic order": "ferromagnetic", "net spin moment": 4.0, "spin moment of Mn": 3.32}, "vCPU_hours": 2.7, "longest_run": "Our DFT code, r²SCAN0 single point (20 atoms, 16 k-points, spin-polarised): 2.4 min on 16 vCPUs (Intel Xeon)"}, {"method": "r²SCANh", "program": "our DFT code", "qualified_as": {"magnetic order": "undecided"}, "values": {"magnetic order": "ferromagnetic", "net spin moment": 4.0, "spin moment of Mn": 3.29}, "vCPU_hours": 2.3, "longest_run": "Our DFT code, r²SCANh relaxation (20 atoms, 16 k-points, spin-polarised, 6 steps): 81 s on 16 vCPUs (AMD EPYC)"}]}, "without_a_value": [{"methods": ["OFR2 in VASP"], "why": "Our set-up doesn't run it."}], "notes_on_the_results": {"notes_on_several_methods": [{"methods": ["LDA", "MS2", "revTPSS", "r²SCAN in our DFT code", "r²SCAN+D3", "r²SCAN+D4", "r²SCAN+rVV10", "PBE+U", "r²SCAN+U", "B3LYP", "HSE06", "HSE06+D3", "HSEsol", "PBE0", "r²SCAN0", "r²SCANh"], "note": "Its relaxed structure has space group I4/mmm."}]}}